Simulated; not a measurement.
{"material": "amorphous B₂Si₂O₇ on monolayer MoTe₂", "family": "amorphous insulators on monolayer channels", "design": {"channel": "MoTe2", "host": "Si", "guest": "B", "share": 0.5, "nitrogen": 0}, "what": "band alignment of amorphous B₂Si₂O₇ and monolayer MoTe₂, as the mean of 16 stacks", "method": "A stack is periodic, with one perfect trigonal prismatic sheet of 12 formula units between the two faces of a film of the insulator. The film was melted and quenched alone by the learned potential PET-MAD, with every mass set to 25 u, and four hydrogens on each face, which extra anions balance (two H₂O in an oxide). Restraints kept it within 21 Å, the anions apart, and each hydrogen on an anion near its face. That potential, with D3's dispersion, laid the sheet on the film and set the stack's height. Then r²SCAN+rVV10 relaxed its atoms for up to about eight steps at Γ, and r²SCAN at one other k-point lined up the sheet and the film's middle by the potentials at their atoms. The insulator's edges are medians over 6 cells of the glass alone, which PET-MAD quenched and r²SCAN relaxed. They are from PBE0 with 1/ε∞ of exact exchange, in one snapshot of PET-MAD's zero-point and 300 K vibrations. The sheet is cut from the 2H crystal, as r²SCAN+rVV10 relaxes that. Its edges are the free sheet's in HSE06, each moved as spin–orbit coupling moves r²SCAN's. The code is our DFT code, but for the crystal, the spin–orbit shifts and the glass's ε∞, which are VASP's. The optical permittivity is from r²SCAN in VASP.", "check_against_measurements": {"summary": "This method failed its check, against 20 barriers for holes by photoemission on MoS₂ and WS₂ of one or more layers. A change of insulator was 1.31 eV off (root mean square), where 0.5 was allowed and predicting no change gives 1.28. The values were 1.0 eV off, and the worst, one each of TiO₂ and ZnO, 2.5 eV. Three changes of channel on silica were 0.95 eV off, against 0.57. Six conduction edges by internal photoemission were from 0.4 eV too low to 1.4 eV too high. These figures are from before hydrogen was tethered to the anions in the melt. The channel's gap, which the barrier for electrons subtracts, is unchecked, as are the density, the permittivity and the bonds.", "properties": {}}, "caveats": ["The barriers rest on the dipoles of the film's faces, which the potential and the assumed amount of hydrogen set, and the standard errors leave that out. The potential feels no long-range field, and nothing keeps a film unpolarised. So a stack's barriers are for the film's middle, between faces whose own can differ by 2 eV. An insulator that is grown on a sheet may meet it quite differently, and its screening of the sheet's gap isn't included.", "A stack has a gap if r²SCAN gives it over 0.3 eV at its one k-point. The others are averaged in, and the mean is unsound if they are the majority.", "By our own rule, a cell is partly crystallised if its cations' strongest Bragg peak is over half a perfect crystal's. Glassy ones have 0.15 to 0.4 of it, and some lie between.", "The hybrid's gaps of these glasses can miss those of real films by about 2 eV either way. Silica's is 9.9 eV against a measured 8.9 (Afanas'ev and Stesmans, 2000).", "The quick quench leaves defects in some films, such as molecules of water, or silicon with under four anions."], "against_photoemission": "This very pair wasn't compared. In the check's SiO₂ on multilayer MoTe₂, the insulator's conduction edge over the channel's valence edge is 0.28 eV below one group's measured value. This design may miss by another amount.", "percent_of_stacks_with_a_gap": 100.0, "channel_gap_ev": 1.373, "values": {"electron_barrier_ev": 2.542, "hole_barrier_ev": 6.511, "insulator_gap_ev": 10.426, "density_g_cm3": 1.89, "optical_permittivity": 2.024}, "standard_errors_of_sampling": {"electron_barrier_ev": 0.204, "hole_barrier_ev": 0.211, "insulator_gap_ev": 0.081, "density_g_cm3": 0.034, "optical_permittivity": 0.024}, "standard_deviation_between_stacks_ev": 0.809, "with_the_glass_edges_from": {"r2scan": {"electron_barrier_ev": 1.45, "hole_barrier_ev": 3.718}, "hse06": {"electron_barrier_ev": 1.62, "hole_barrier_ev": 4.622}, "dielectric_dependent_pbe0_at_rest": {"electron_barrier_ev": 2.728, "hole_barrier_ev": 6.768}}, "partly_crystallised_but_counted_with_the_rest": {"stacks": "0 of 16", "cells_of_the_glass": "0 of 6"}, "estimate_for_four_sheets": {"how": "No such stack was calculated. Four free sheets' edges are placed by the potentials at their outermost sheet's atoms, in the monolayer's line-up. They are from a 6×6 k-mesh, which can widen the gap by about 0.1 eV.", "electron_barrier_ev": 2.562, "hole_barrier_ev": 6.504, "channel_gap_ev": 1.36}, "definitions": "The barrier for holes is the channel's valence edge less the insulator's, and that for electrons is the insulator's conduction edge less the channel's. By our own rule, the glass's valence edge passes over one filled level for every 20 anions, which in oxides usually puts it 0.2 to 0.7 eV under the highest, and with nitrogen can put it further. Its conduction edge passes over up to as many empty levels that are spread over fewer than ten atoms.", "run_times": ["r²SCAN and HSE06 on the channel in our DFT code, 2 runs (3 to 12 atoms): 17 to 235 s each on 16 vCPUs (AMD EPYC, Intel Xeon).", "melt, quench and vibrations of the glass with PET-MAD, 6 runs (121 atoms): 1,122 to 1,188 s each on 4 vCPUs (Intel Xeon).", "r²SCAN relaxation of the glass in our DFT code, 6 runs (121 atoms): 136 to 361 s each on 16 vCPUs (AMD EPYC, Intel Xeon).", "levels of the glass in our DFT code, once with HSE06 and twice with dielectric-dependent PBE0, 6 runs (121 atoms): 180 to 384 s each on 16 vCPUs (AMD EPYC, Intel Xeon).", "melt and quench of the film with PET-MAD, 16 runs (177 atoms): 1,316 to 3,251 s each on 4 vCPUs (AMD EPYC, Intel Xeon).", "relaxation of the sheet on the film with PET-MAD and D3, 16 runs (213 atoms): 492 to 1,033 s each on 4 vCPUs (AMD EPYC, Intel Xeon).", "r²SCAN+rVV10 relaxation of the stack in our DFT code, 16 runs (213 atoms): 92 to 293 s each on 16 vCPUs (AMD EPYC, Intel Xeon)."]}